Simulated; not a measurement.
{"formula": "Rb3LiTi7O16", "space_group": "P1", "property": "spin–orbit splittings at the band edges", "method": {"name": "r²SCAN with spin–orbit coupling", "program": "dft", "known_error": "In our tests on 11 semiconductors with no atom heavier than tellurium, r²SCAN's split-off energies were typically 5% under the measured ones (in Carrier and Wei, arXiv:cond-mat/0403409), while its gaps are usually too narrow, and its spin splittings have had only one test against measurement (Sakano et al., arXiv:1205.3005)."}, "notes": ["The bands, and so the gap, were made self-consistent with spin–orbit coupling, with no atom moved.", "Coordinates of k are in the reciprocal axes of the conventional cell.", "The remaining notes are on the crystal's structure and ground state.", "In a wide-gap oxide of Ti, V, Nb, Ta, Mo or W, the gap in r²SCAN is typically 0 to 15% below the measured edge of absorption, by our tests."], "caution": "The crystal's structure or ground state is in some doubt; see the notes after the results.", "values": {"r²SCAN_gap_without_the_coupling_eV": 3.38, "r²SCAN_gap_with_the_coupling_eV": 3.37, "valence_top_at": "zone-boundary point k = (0, 0, 0.5)", "conduction_bottom_at": "near k = (0.24, 0.23, −0.23)", "valence_spin_splitting_meV": 0, "valence_spin_splitting_coefficient_α_eV_Å": "under 0.05", "conduction_spin_splitting_meV": 17}, "structure": {"cell": {"a": 7.065, "b": 7.036, "c": 8.422, "alpha": 89.1, "beta": 105.08, "gamma": 114.69}, "sites": [["Rb", "1a", 0, 0, 0], ["Rb", "1a", 0.3878, 0.5891, -0.0026], ["Rb", "1a", 0.6892, 0.2909, -0.0153], ["Li", "1a", 0.3275, 0.3387, 0.356], ["Ti", "1a", 0.0497, 0.2497, 0.6087], ["Ti", "1a", 0.0835, 0.5793, 0.3507], ["Ti", "1a", 0.2969, 1.0026, 0.6117], ["Ti", "1a", 0.5433, 0.7419, 0.61], ["Ti", "1a", 0.5659, 0.0975, 0.3517], ["Ti", "1a", 0.7923, 0.4966, 0.6119], ["Ti", "1a", 0.8313, 0.8404, 0.3696], ["O", "1a", -0.0314, 0.3871, 0.7512], ["O", "1a", -0.1049, 0.6929, 0.2273], ["O", "1a", 0.0269, 0.7428, 0.5646], ["O", "1a", 0.0997, 0.0912, 0.4344], ["O", "1a", 0.1225, 0.4456, 0.204], ["O", "1a", 0.2385, 0.1588, 0.7546], ["O", "1a", 0.2655, 0.4995, 0.5541], ["O", "1a", 0.3506, 0.8474, 0.421], ["O", "1a", 0.4184, 0.1898, 0.2041], ["O", "1a", 0.4756, 0.8947, 0.7508], ["O", "1a", 0.533, 0.2321, 0.5544], ["O", "1a", 0.6121, 0.6066, 0.4348], ["O", "1a", 0.7076, 0.6276, 0.7556], ["O", "1a", 0.6649, 0.9507, 0.2279], ["O", "1a", 0.7805, 0.9895, 0.5641], ["O", "1a", 0.852, 0.3483, 0.4247]], "relaxed_in": "r²SCAN", "starting_structure": "a guess, made by putting other elements into another crystal's structure, and relaxing or resizing it with learned potentials"}, "ground_state": {"method": "r²SCAN", "program": "dft", "energy_above_hull_meV_per_atom": 0, "magnetic_order": "none"}, "notes_on_the_results": {"notes": ["Without the coupling, neither edge is a threefold level that lies clear of the other bands, so no split-off energy is given.", "Spins at the valence edge: the band's two branches lie within 1 meV of each other. Near the zone-boundary point k = (0, 0, 0.5) they have no splitting that is linear in k, or one with a coefficient under 0.05 eV Å.", "Spins at the conduction edge: the band's two branches lie 17 meV apart, with their spins along [1 −1 0]. The edge is a valley away from the k-points at which time reversal makes them meet, so it has no linear coefficient.", "The remaining notes are on the crystal's structure and ground state.", "The crystal's relaxation moved far from the starting structure."]}, "run_times": {"this_property": ["r²SCAN+SOC single point with band energies (27 atoms, 36 k-points, with a search for the band edges over many further k-points): 4.6 min on 16 vCPUs (Intel Xeon)."]}}